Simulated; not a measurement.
{"formula": "ScIn3S6", "space_group": "P2_1/m", "property": "refractive index and optical absorption", "method": {"name": "r²SCAN by independent particles, moved to HSE06's gap, without excitons, local fields, phonons or spin–orbit coupling", "program": "dft", "known_error": "In our tests on 54 crystals with direct gaps over 1.2 eV, it missed the refractive index measured below the gap by 3% on average, while Abbe numbers were about a quarter too high, and absorption near the edge was often only half the measured."}, "notes": ["The onsets share the error of HSE06's gap. In our tests on 150 semiconductors to which it gave 1 to 4 eV, HSE06 missed the measured gap by 0.3 eV on average, and was up to about 1 eV too narrow in ionic ones.", "Coordinates of k are in the reciprocal axes of the conventional cell.", "The remaining notes are on the crystal's structure and ground state.", "The gap in r²SCAN is typically 20 to 30% too narrow, by our tests."], "values": {"refractive_index_at_long_wavelengths": 2.81, "electronic_permittivity": 7.9, "refractive_index_at_589_nm": 3.15, "refractive_index_at_589_nm_by_polarisation": {"at 41° from c": 3.01, "along b": 3.17, "at 19° from a": 3.25}, "birefringence_at_long_wavelengths": 0.123, "birefringence_at_589_nm": 0.238, "abbe_number": null, "onset_of_direct_absorption_at_1_per_μm_eV": 2.3, "onset_above_band_gap_eV": 0.24, "onset_of_direct_absorption_at_10_per_μm_eV": 2.87, "direct_absorption_at_589_nm_per_μm": 0, "efficiency_of_an_ideal_solar_cell_0.5_μm_thick_by_direct_absorption_percent": 14.2}, "structure": {"cell": {"a": 10.662, "b": 3.8, "c": 11.128, "beta": 111.35}, "sites": [["Sc", "2e", 0.1909, 0.25, 0.0446], ["In", "2e", 0.3345, 0.25, 0.4309], ["In", "2e", 0.5907, 0.25, 0.166], ["In", "2e", 0.9843, 0.25, 0.7031], ["S", "2e", 0.1067, 0.25, 0.4537], ["S", "2e", 0.2392, 0.25, 0.8047], ["S", "2e", 0.5646, 0.25, 0.3973], ["S", "2e", 0.5963, 0.25, 0.929], ["S", "2e", 0.7678, 0.25, 0.7552], ["S", "2e", 0.9608, 0.25, 0.093]], "relaxed_in": "r²SCAN", "starting_structure": "a calculated one from the Alexandria database"}, "ground_state": {"method": "r²SCAN", "program": "dft", "energy_above_hull_meV_per_atom": 85, "magnetic_order": "none"}, "notes_on_the_results": {"notes": ["Every transition is moved up by 0.46 eV, which makes the least direct gap 2.30 eV, as in HSE06. The band gap in HSE06 is 2.06 eV, and without phonons nothing is absorbed between the two.", "The transition across r²SCAN's least direct gap, at a point near k = (0.51, 0.08, −0.48), is weak: its Kane energy 2|p|²/m is 0.25 eV, as a mean over polarisations. The first transition at that point whose mean Kane energy is 1 eV or more lies 1.64 eV higher.", "Some polarisation reaches 1 per μm at 2.30 eV, and at 2.59 eV all of them do, a spread of 0.29 eV. The first polarisation lies at 15° from a and the last at 55° from a, 69° apart.", "Up to 9 eV, the mean ε₂, smoothed, has a peak of 12 at 4.6 eV.", "The mean index rises by 0.2335 from 656 to 486 nm, for an Abbe number of 9.2, which doesn't count, since the crystal absorbs at or near those wavelengths.", "Sunlight (AM1.5G) offers 13.2 mA/cm² above the band gap of 2.06 eV, of which a film 500 nm thick on a mirror, with no reflection at its front, absorbs 8.8 by direct transitions. With only the radiative loss of a perfect absorber with that gap, a film's efficiency would be 14.2%."]}, "run_times": {"this_property": ["HSE06 single point with band energies (20 atoms, 30 k-points, bands at 8 k-points): 52 s on 16 vCPUs (AMD EPYC).", "r²SCAN single point with independent-particle optics, 2 runs (20 atoms, 48 k-points): 41 s (1 k-point for the optics, 43 empty bands) and 19 min (90 empty bands) on 4 vCPUs (AMD EPYC).", "Together these used 93 vCPU-minutes."]}}